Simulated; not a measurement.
{"formula": "K2HfTeO6", "space_group": "Fm-3m", "property": "refractive index and optical absorption", "method": {"name": "r²SCAN by independent particles, moved to HSE06's gap, without excitons, local fields, phonons or spin–orbit coupling", "program": "dft", "known_error": "In our tests on 54 crystals with direct gaps over 1.2 eV, it missed the refractive index measured below the gap by 3% on average, while Abbe numbers were about a quarter too high, and absorption near the edge was often only half the measured."}, "notes": ["If p, d or f levels of Te form a band edge, spin–orbit coupling mixes them, which can brighten a weak or forbidden transition, though not one that parity forbids.", "The remaining notes are on the crystal's structure and ground state.", "The gap in r²SCAN is typically 20 to 30% too narrow, by our tests."], "values": {"refractive_index_at_long_wavelengths": 1.89, "electronic_permittivity": 3.58, "refractive_index_at_589_nm": 1.92, "abbe_number": 44, "onset_of_direct_absorption_at_1_per_μm_eV": 5.57, "onset_above_band_gap_eV": 1.2, "onset_of_direct_absorption_at_10_per_μm_eV": 5.75, "direct_absorption_at_589_nm_per_μm": 0, "efficiency_of_an_ideal_solar_cell_0.5_μm_thick_by_direct_absorption_percent": 0.0}, "structure": {"cell": {"a": 8.008}, "sites": [["K", "8c", 0.25, 0.25, 0.25], ["Hf", "4a", 0, 0, 0], ["Te", "4b", 0.5, 0.5, 0.5], ["O", "24e", 0.2595, 0, 0]], "relaxed_in": "r²SCAN", "starting_structure": "a calculated one from the Open Quantum Materials Database"}, "ground_state": {"method": "r²SCAN", "program": "dft", "energy_above_hull_meV_per_atom": 0, "magnetic_order": "none"}, "notes_on_the_results": {"notes": ["Every transition is moved up by 1.14 eV, which makes the least direct gap 4.40 eV, as in HSE06. The band gap in HSE06 is 4.37 eV, and without phonons nothing is absorbed between the two.", "The transition across r²SCAN's least direct gap, at X, is forbidden or nearly so: its Kane energy 2|p|²/m is under 0.01 eV. The first transition at that point whose mean Kane energy is 1 eV or more lies 1.17 eV higher.", "Direct absorption that is under 1 per μm, but can still matter in a thick piece, begins at the least direct gap of 4.40 eV.", "Up to 11 eV, the mean ε₂, smoothed by 0.1 eV, has peaks of 2.2 at 6.4 eV, 5.9 at 8.1 eV and 3.2 at 10.4 eV.", "The onsets share the error of HSE06's gap. In our tests on crystals other than halides to which it gave 4 to 6 eV, HSE06 missed 14 measured band gaps by 0.4 eV on average, nearly always too narrow, and 28 edges of absorption by as much, either way."]}, "run_times": {"this_property": ["HSE06 single point (10 atoms, 4×4×4 k-mesh): 9 s on 16 vCPUs (AMD EPYC).", "r²SCAN single point with independent-particle optics (10 atoms, 5×5×5 k-mesh, 82 bands, k·p interpolation between the k-points): 29 s on 4 vCPUs (AMD EPYC).", "r²SCAN single point with independent-particle optics (10 atoms, 5×5×5 k-mesh, 1 k-point for the optics, 21 empty bands): 6 s on 4 vCPUs (AMD EPYC).", "Together these used 4.7 vCPU-minutes."]}}